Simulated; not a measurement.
{"formula": "Co2VSe4", "space_group": "C2/m", "property": "Bader charges", "method": {"name": "r²SCAN, with Bader's analysis of the density", "program": "our DFT code", "known_error": "In our tests on over 100 crystals, our DFT code's and VASP's mean charges of an element differed by 0.01 e in the median, and by about 0.3 e at most, in perchlorates, where our DFT code's match a calculation with all the electrons."}, "notes": ["Sites are numbered by element in the order of the structure's list, and are given only where an element's atoms differ by 0.05 e or more.", "A Bader charge is not an oxidation state: in a salt it's usually smaller, and in an alloy it also counts how the atoms share the space.", "Our own script averages the atoms' charges, and gives any maximum of the density on a bond between two like atoms of a non-metal or metalloid to those atoms.", "Electrons between the atoms, as in an electride, count as an atom's unless the density has a maximum there.", "The remaining notes are on the crystal's structure and ground state.", "Without a U, r²SCAN can turn an insulating sulfide or selenide with moments into a metal, as r²SCAN did GaV₄S₈ in our tests, though most such metals had no gap in HSE06 either.", "r²SCAN can give a metal moments that are too large, or that the real one lacks, and can choose the wrong order."], "values": {"mean_charges_e": {"Co": 0.56, "V": 1.32, "Se": -0.61}, "charges_of_unlike_sites_e": {"Se1": -0.51, "Se2": -0.71}, "mean_basin_volumes_Å3": {"Co": 10.7, "V": 10.3, "Se": 22.8}}, "structure": {"cell": {"a": 12.568, "b": 3.609, "c": 6.251, "beta": 119.83}, "sites": [["Co", "4i", 0.2537, 0, 0.2667], ["V", "2a", 0, 0, 0], ["Se", "4i", 0.1344, 0, 0.4656], ["Se", "4i", 0.3661, 0, 0.0366]], "relaxed_in": "r²SCAN", "starting_structure": "a calculated one from the Materials Project"}, "ground_state": {"method": "r²SCAN", "program": "our DFT code", "energy_above_hull_meV_per_atom": 40, "magnetic_order": "ferromagnetic"}, "run_times": {"this_property": ["Our DFT code, r²SCAN single point with Bader charges (7 atoms, 768 k-points, spin-polarised): 55 s on 16 vCPUs (AMD EPYC)."]}}